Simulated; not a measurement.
{"formula": "Y3CuGa3", "space_group": "C2/m", "property": "orbital make-up of the electronic states", "method": {"name": "r²SCAN, with Löwdin's projections of the states", "program": "our DFT code", "known_error": "In our tests on 61 crystals, our DFT code and VASP agreed within 0.05 eV on a centre and 1 point on a share nine times in ten, but another choice of orbitals often changes a share by 10 to 60% of itself, and typically moves a centre by 0.1 eV, or by 0.3 for an early metal's d and 0.7 for a metal's p."}, "notes": ["Our DFT code projects the states on free atoms' orbitals, made orthogonal by Löwdin's method, and our own script averages over energy, so counts and shares are approximate.", "A shell's centre is the mean energy of the middle 80% of its filled states, over all its element's atoms, and its marks are the means around their 10% and 90% points. Its count includes its share of the bonds, so a formally empty shell has one too.", "Energies are from the Fermi level, and states are counted down to −12 eV, or −17 for Y 4d, Ga 4s and Ga 4p. A shell may have gaps between its marks, so its centre is a mean and needn't be a level. Weight in a distant band can pull a mark far out, and the centre too.", "Densities of states are of both spins, and are converged to about 5%, except beside narrow peaks and in dips. Those at the Fermi level are averaged over about 0.1 eV, so beside a steep edge they take in its tail.", "The rest of the states lies in shells that aren't named, such as most elements' outer s, or in no orbital, as between the atoms. Most metals' empty p shells aren't projected on, so their neighbours' counts and shares take in part of that weight.", "The d shell of Y is wide enough to take in part of the neighbours' states, so its weight in the filled states and at the Fermi level can be too high."], "values": {"filled_shells": {"Y 4d": {"electrons_per_atom": 2.0, "centre_eV": -1.87, "lower_mark_eV": -5.9, "upper_mark_eV": -0.3}, "Cu 3d": {"electrons_per_atom": 9.7, "centre_eV": -3.18, "lower_mark_eV": -3.6, "upper_mark_eV": -2.6}, "Ga 4s": {"electrons_per_atom": 1.1, "centre_eV": -6.35, "lower_mark_eV": -8.2, "upper_mark_eV": -2.8}, "Ga 4p": {"electrons_per_atom": 2.5, "centre_eV": -1.94, "lower_mark_eV": -5.3, "upper_mark_eV": -0.5}}, "states_at_the_fermi_level_per_eV_per_atom": 0.45, "mean_states_per_eV_per_atom_in_ranges_from_the_fermi_level": {"−1.5 to 0 eV": 0.74, "−0.3 to 0 eV": 0.48, "0 to 0.3 eV": 0.67, "0 to 1.5 eV": 0.55}, "shares_at_the_fermi_level_percent": {"Y 4d": 63, "Ga 4p": 26, "Cu 3d": 4, "Ga 4s": 2, "the rest": 6}, "states_at_the_fermi_level_per_eV_per_atom_of_its_element": {"Y 4d": 0.67, "Cu 3d": 0.11, "Ga 4s": 0.016, "Ga 4p": 0.28}}, "structure": {"cell": {"a": 10.571, "b": 4.327, "c": 14.209, "beta": 110.72}, "sites": [["Y", "4i", 0.0454, 0, 0.3858], ["Y", "4i", 0.1014, 0, 0.9223], ["Y", "4i", 0.2456, 0, 0.2289], ["Cu", "4i", 0.2488, 0, 0.6068], ["Ga", "4i", 0.3657, 0, 0.4557], ["Ga", "4i", 0.3888, 0, 0.924], ["Ga", "4i", 0.4619, 0, 0.7662]], "relaxed_in": "r²SCAN", "starting_structure": "a calculated one from the Alexandria database"}, "ground_state": {"method": "r²SCAN", "program": "our DFT code", "energy_above_hull_meV_per_atom": 15, "magnetic_order": "none"}, "notes_on_the_results": {"notes": ["Within 1.5 eV of the Fermi level the density of states, per eV and atom and averaged over about 0.1 eV, is highest (1.09) at −0.60 eV. It stays above half of that from −1.58 to −0.23 eV, which reaches beyond those 1.5 eV. Within 1.5 eV of the Fermi level it is lowest (0.38) at the upper end of that range."]}, "run_times": {"this_property": ["Our DFT code, r²SCAN single point with density of states (14 atoms, 9×9×9 k-mesh, 17×17×17 k-mesh for the density of states): 4.4 min on 16 vCPUs (AMD EPYC)."]}}